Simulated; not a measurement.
{"formula": "BiMg2VO6", "space_group": "Cmcm", "property": "relaxed structure and formation energy", "method": {"name": "r²SCAN", "program": "dft", "known_error": "On oxides and halides in our tests, it missed measured formation enthalpies by 0.07 eV per atom and volumes by 1% on average. Its competing phases and elements may have used any of our builds. Put on one zero, their energies agreed within 0.13 meV per atom in nine of ten, but about one magnetic run in fifty ended in another state."}, "notes": ["The values with spin–orbit coupling rest on a further run, with no atom moved. All the others leave it out. In our tests on four compounds of Pb, formation energies lay 0.12 eV per atom below measured enthalpies on average without the coupling, and 0.03 below with it.", "The hull is built from a list of measured and predicted phases of these elements, in the same method. Most of those were relaxed by a learned potential and then loosely by DFT, which in a few left the potential's cell as it was.", "In our tests the cohesive energies of 22 transition metals missed by 0.4 eV per atom on average, and a compound carries its elements' errors in proportion.", "Without spin–orbit coupling, which lowers free atoms of Tl, Pb, Bi and Po, the cohesive energy is too high.", "A label such as O1 counts that element's sites, in the structure's order.", "With spin–orbit coupling a gap in r²SCAN is usually too narrow, so it needn't be nearer the real one than the gap without."], "caution": "Some of these results are doubtful; see the notes after them.", "values": {"formation_energy_eV_per_atom": -2.48, "energy_above_hull_meV_per_atom": 6, "cohesive_energy_eV_per_atom": 5.22, "band_gap_eV": 3.73, "gap_is_direct": false, "least_direct_gap_eV": 3.76, "density_g_per_cm3": 5.07, "volume_Å3_per_atom": 13.26, "magnetic_order": "none", "formation_energy_with_spin_orbit_eV_per_atom": -2.438, "band_gap_with_spin_orbit_eV": 3.42, "least_direct_gap_with_spin_orbit_eV": 3.45, "dimensions_of_bonding": 3, "is_polar": false, "nearest_neighbours_Å": {"V–O": 1.68, "Mg–O": 1.97, "Bi–O": 2.22}, "neighbours": {"Bi": "4 O at 2.22 Å [BiO₄, all to one side, with angles of 74, 76 and 119°]", "Mg": "5 O (1 at 1.97, 2 at 2.04 and 2 at 2.06 Å) [MgO₅ square pyramid]", "V": "4 O (2 at 1.68 and 2 at 1.73 Å) [VO₄ tetrahedron]", "O1": "2 Mg at 2.06 Å and 2 Bi at 2.22 Å", "O2": "1 V at 1.73 Å and 2 Mg at 2.04 Å", "O3": "1 V at 1.68 Å and 1 Mg at 1.97 Å"}, "shortest_distances_of_other_pairs_Å": {"Mg–Mg": 3.03, "Bi–Mg": 3.3, "Mg–V": 3.4, "Bi–Bi": 3.54, "Bi–V": 3.75}, "lowest_mixture_of_other_formulas": [{"formula": "BiMgVO5", "space_group": "P2_1/c", "share_of_atoms": 0.8, "formation_energy_eV_per_atom": -2.364, "structure_is_from": "the Materials Project"}, {"formula": "MgO", "space_group": "Fm-3m", "share_of_atoms": 0.2, "formation_energy_eV_per_atom": -2.973, "structure_is_from": "the Materials Project"}], "energy_above_that_mixture_meV_per_atom": 6}, "measured": ["Measured: density 5.093 g/cm³ (single crystal, calculated from X-ray cell, single-crystal X-ray diffraction)."], "structure": {"cell": {"a": 7.909, "b": 12.312, "c": 5.448}, "sites": [["Bi", "4c", 0, 0.0921, 0.25], ["Mg", "8g", 0.1918, 0.4114, 0.25], ["V", "4c", 0, 0.6981, 0.25], ["O", "8e", 0.1693, 0, 0], ["O", "8f", 0, 0.3838, 0.0084], ["O", "8g", 0.1744, 0.7761, 0.25]], "relaxed_in": "r²SCAN", "before_relaxation": {"source": "a calculated one from the Materials Project", "space_group": "Cmcm", "cell": {"a": 8.015, "b": 12.616, "c": 5.52}, "sites": [["Bi", "4c", 0, 0.0895, 0.25], ["Mg", "8g", 0.1921, 0.4096, 0.25], ["V", "4c", 0, 0.6987, 0.25], ["O", "8e", 0.1714, 0, 0], ["O", "8f", 0, 0.3822, 0.0106], ["O", "8g", 0.1749, 0.777, 0.25]]}}, "notes_on_the_results": {"notes": ["A learned potential took the relaxation's first steps, and DFT finished it. Its relaxation looked for no distortion of lower symmetry, except any that an order of spins or orbitals brings. A separate calculation of its harmonic phonons, in the same method, gave an imaginary mode. That may mean that the crystal would distort at 0 K. These values are for the structure as given.", "Through its 4 O, Bi shares edges with 2 Bi and 2 Mg, and corners with 4 Mg. Through its 5 O, Mg shares edges with 1 Bi and 1 Mg, and corners with 2 Bi, 2 Mg (Mg–O–Mg 116°) and 3 V. Through its 4 O, V shares corners with 6 Mg.", "The formation energy is relative to rhombohedral Bi, hcp Mg, bcc V and O₂ molecules.", "Another structure of this formula, one from the Materials Project in space group Pnma, lies 1 meV per atom below the crystal, which counts as a tie, and has nearly the same volume.", "The relaxed crystal is itself among the listed phases, one from the Materials Project, and the Materials Project or the COD lists a sample in its space group.", "No moments survive from a start with parallel spins.", "The band gap is indirect, from the zone-boundary point k = (0, 1, 0) to a point near k = (0.46, 0, 0). The least direct gap lies at a point near k = (0.5, 0, 0). Here k is in the reciprocal axes of the conventional cell.", "Without spin–orbit coupling, a wide gap in r²SCAN of an oxide of Bi is typically within about 10% of the measured edge of absorption."]}, "run_times": {"relaxation_and_ground_state": ["r²SCAN single point, 3 runs (20 atoms): from 6 s (24 k-points) to 21 s (45 k-points, spin-polarised) on 4 vCPUs (AMD EPYC), summing to 44 s.", "r²SCAN relaxation (20 atoms, 45 k-points, 7 steps): 10 s on 16 vCPUs (AMD EPYC).", "r²SCAN single point with band energies (20 atoms, 48 k-points, bands at 46 k-points): 7 s on 16 vCPUs (AMD EPYC).", "r²SCAN single point with band energies (20 atoms, 48 k-points, bands at 12 k-points): 9 s on 4 vCPUs (AMD EPYC).", "r²SCAN+SOC single point with band energies, 2 runs (20 atoms, 24 k-points): 11 s (bands at 11 k-points) and 11 s (with a search for the band edges over many further k-points) on 16 vCPUs (AMD EPYC).", "Together these used 14 vCPU-minutes."]}}